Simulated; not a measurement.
{"material": "amorphous SiO₂/largely crystalline HfO₂ with an oxide layer of 50% La and 50% Sc", "family": "dipole layers between amorphous silica and largely crystalline hafnia", "design": {"dopant": "La", "codopant": "Sc", "share": 50}, "added_cations_1e14_per_cm2": {"La": 3.63, "Sc": 3.63}, "method": "Learned potentials made this structure. NEP89 quenched the two films, and PET-MAD relaxed them, and then, with every mass set to 25 u, melted the middle of the stack at 5000 K, held it at 3200 K for 4.5 ps, cooled it to 1400 K in 9 ps and then to 100 K, and relaxed it. r²SCAN at 500 eV (PAW, Γ point, dipole correction) then relaxed it for up to 12 steps, towards 0.12 eV/Å. Atoms tagged 0 stayed where the potentials put them, and those tagged 2 moved as one body. The undoped stacks' and crystalline oxides' values were calculated beforehand in the DFT code, with the same PAW files. A threshold shift is the vacuum step of a blank, which is the same stack with a layer of HfO₂, less this stack's.", "check_against_measurements": "This method missed its check: for six elements, differences between mean shifts were 0.32 V off, where 0.25 was allowed and predicting no change gives 0.44. That supports a large change's direction, and not its size. The other quantities are unchecked. Measured with Sc alone, in other stacks: −0.05 V for a whole film of its oxide, with fixed charge taken out (Adachi et al., ECS Transactions 11(4), 157, 2007).", "limits": "There is no silicon channel, gate metal or fixed charge, and the layer was put at the interface by hand. The potentials have no explicit long-range electrostatics. PET-MAD's energies favour large dipoles more than r²SCAN's do, so it probably exaggerates differences between layers. The slab's free faces can set its gap. The melt's height is fixed by an assumed volume for each oxide, which the added thickness mostly repeats.", "note": "This is one small glass. Its step scatters from glass to glass by 0.6 to 1.2 V, depending on the layer, so only the mean of many is a prediction. A state's shares are as the DFT code divides it among the atoms, and another division would give other shares.", "zero_of_the_shifts": "The blank only adds HfO₂ to HfO₂, which should shift nothing, yet its vacuum step lies 0.26 ± 0.05 V from that of the stack with no layer, for an unknown cause. So the zero of these shifts is unsure by about that much, and those from the blank were mostly more negative than the measured ones.", "threshold_shift_of_all_cells_V": {"mean": -0.437, "standard_error": 0.065, "cells": 128, "mean_from_the_stack_with_no_layer": -0.172}, "r2SCAN": {"vacuum_step_hafnia_less_silica_eV": -1.181, "slab_gap_eV": 4.023, "highest_filled_state_shares": {"Si": 0.0, "O": 0.88, "Hf": 0.01, "La": 0.1, "Sc": 0.01}, "lowest_empty_state_shares": {"Si": 0.0, "O": 0.39, "Hf": 0.6, "La": 0.0, "Sc": 0.01}, "threshold_shift_V": -0.085, "largest_force_left_eV_per_angstrom": 0.094, "dopants": {"La": {"effective_coordination_number": 5.17, "oxygen_bond_angstrom": 2.402, "share_of_its_oxygens_on_Si": 0.19, "share_of_its_oxygens_on_Hf": 0.76}, "Sc": {"effective_coordination_number": 4.67, "oxygen_bond_angstrom": 2.06, "share_of_its_oxygens_on_Si": 0.18, "share_of_its_oxygens_on_Hf": 0.76}}, "Si_O_Si_bridges": 45, "oxygens_on_one_Si": 6, "O_O_bonds": 0}, "structure_from_the_learned_potentials": {"cell_angstrom": [10.5, 10.5, 29.0], "elements": "Si O Si O O O O O O Si O O Si O O O Si O O O Si O O O Si O O O O O Si O Si Si Si Si Si Si O O O O O Si Si O O O Si O O Si O Si Si O O Si O Si O O O O Si O O O O O Si O O O O Hf O O O O Hf O O Hf O Hf Hf O O O O O Hf O Hf O Hf O Hf Hf Hf O Hf O Hf O Hf O Hf O O Hf O O Hf O Hf O O O O O O Hf Hf Hf Hf O O O O Hf O O O O O O O O O Hf O O O La La Sc O O Sc O O O La O O O O Sc O La O Sc", "tags": "11010110011110111000000011111010111100011100100100101001100110111001000112222112122212121111211211121212221122211211221112111221122222221111221211111111111111111111", "positions_angstrom": [[0.02, 4.815, 13.277], [8.344, 0.484, 15.628], [9.562, 9.841, 6.52], [10.443, 9.828, 11.736], [8.583, 8.67, 5.912], [0.18, 3.643, 12.145], [1.678, 1.518, 12.062], [3.155, 3.699, 8.075], [9.185, 4.072, 5.815], [3.437, 5.509, 11.442], [3.487, 9.028, 10.42], [8.394, 1.86, 13.188], [7.85, 8.263, 9.727], [2.905, 9.26, 7.807], [1.122, 8.099, 9.82], [5.741, 3.506, 9.887], [2.306, 9.177, 9.322], [1.441, 1.63, 7.51], [7.373, 2.01, 5.994], [2.531, 6.176, 7.525], [7.741, 3.559, 6.446], [5.068, 5.57, 7.804], [2.299, 7.861, 5.584], [6.284, 1.317, 8.266], [1.064, 0.109, 12.635], [1.334, 2.929, 9.825], [9.159, 9.214, 9.584], [4.99, 5.249, 11.8], [6.294, 0.467, 12.26], [8.574, 0.166, 7.536], [6.352, 9.357, 12.322], [7.752, 3.458, 8.102], [3.384, 8.542, 11.983], [6.883, 2.556, 9.185], [6.066, 4.148, 11.364], [7.23, 1.787, 12.121], [7.122, 0.737, 7.009], [2.515, 6.272, 5.907], [0.587, 4.054, 7.53], [2.32, 9.518, 12.785], [6.11, 2.974, 12.5], [3.361, 5.739, 9.856], [2.121, 0.061, 5.606], [1.067, 1.28, 5.942], [8.146, 6.119, 11.908], [4.037, 5.784, 5.43], [10.129, 0.573, 5.607], [1.249, 10.429, 9.591], [3.575, 5.255, 8.359], [0.416, 9.106, 7.031], [7.573, 4.713, 11.336], [7.108, 8.424, 6.61], [7.123, 6.652, 13.021], [5.492, 5.781, 6.244], [1.964, 9.177, 6.481], [6.811, 8.914, 10.81], [4.856, 8.756, 12.63], [1.657, 3.068, 8.247], [7.347, 8.009, 8.17], [1.483, 3.027, 11.43], [8.337, 6.943, 10.507], [6.373, 9.893, 6.451], [3.024, 6.946, 12.115], [2.694, 4.091, 11.752], [0.122, 9.373, 10.187], [0.985, 2.749, 5.232], [1.237, 5.369, 5.359], [7.647, 1.957, 10.517], [6.233, 7.219, 5.978], [6.572, 4.59, 5.918], [0.334, 4.105, 5.93], [4.907, 5.705, 14.789], [7.465, 1.565, 20.115], [2.38, 8.136, 21.947], [0.617, 3.202, 23.762], [4.128, 7.022, 22.234], [5.874, 5.615, 21.748], [0.722, 1.509, 20.06], [7.772, 9.55, 19.503], [7.633, 0.395, 23.699], [5.855, 0.238, 19.6], [4.124, 3.206, 23.76], [0.623, 0.393, 23.705], [4.122, 1.771, 22.236], [0.54, 9.407, 19.315], [0.628, 7.019, 22.24], [9.266, 5.656, 19.658], [7.62, 3.205, 23.758], [2.019, 3.96, 18.605], [0.67, 6.453, 20.0], [9.28, 7.104, 18.205], [9.685, 4.171, 14.532], [9.371, 4.355, 23.335], [5.916, 4.034, 18.018], [5.897, 5.402, 19.606], [2.367, 0.358, 21.75], [7.463, 8.059, 18.213], [0.453, 6.251, 16.444], [7.639, 2.789, 18.4], [2.37, 4.354, 23.336], [2.308, 0.022, 19.545], [5.872, 2.886, 21.94], [0.73, 7.878, 17.707], [4.121, 5.646, 23.702], [0.618, 1.768, 22.233], [4.135, 8.454, 23.762], [6.338, 7.128, 14.854], [4.778, 8.183, 15.984], [5.874, 4.356, 23.33], [7.628, 8.455, 23.76], [5.879, 8.139, 21.939], [4.208, 8.143, 18.087], [2.429, 1.416, 18.051], [9.372, 5.615, 21.755], [2.536, 5.583, 19.652], [2.618, 6.721, 17.926], [9.382, 9.607, 23.331], [9.382, 8.136, 21.947], [7.677, 4.31, 19.793], [4.158, 1.53, 20.056], [7.578, 6.816, 20.085], [0.633, 8.451, 23.768], [1.418, 5.331, 13.828], [4.07, 2.897, 18.354], [0.572, 2.572, 18.182], [7.624, 1.771, 22.229], [5.881, 9.604, 23.33], [5.871, 6.802, 18.128], [4.075, 9.496, 19.7], [5.876, 0.362, 21.748], [7.62, 5.647, 23.707], [7.628, 7.022, 22.235], [4.125, 0.395, 23.704], [2.37, 2.883, 21.95], [9.377, 0.361, 21.744], [2.365, 5.61, 21.752], [9.295, 1.544, 18.278], [0.144, 9.08, 16.286], [4.179, 4.295, 19.829], [2.498, 9.254, 17.674], [0.622, 5.644, 23.712], [2.38, 9.604, 23.336], [7.678, 8.355, 16.186], [9.371, 2.889, 21.942], [4.156, 0.98, 15.338], [5.894, 3.81, 15.44], [2.113, 0.363, 15.837], [9.105, 9.388, 15.028], [7.117, 9.058, 13.754], [0.33, 0.32, 14.067], [9.351, 2.089, 14.963], [3.792, 3.646, 16.495], [8.058, 3.15, 16.375], [9.708, 4.228, 18.244], [2.641, 5.519, 15.664], [5.875, 1.559, 17.995], [5.85, 9.431, 17.978], [9.614, 5.986, 12.589], [4.159, 6.83, 20.052], [9.438, 0.17, 19.714], [0.56, 2.239, 16.232], [5.972, 10.394, 15.781], [7.428, 5.73, 15.765], [9.253, 5.09, 16.272]]}, "structure_after_r2SCAN": {"cell_angstrom": [10.5, 10.5, 29.0], "elements": "Si O Si O O O O O O Si O O Si O O O Si O O O Si O O O Si O O O O O Si O Si Si Si Si Si Si O O O O O Si Si O O O Si O O Si O Si Si O O Si O Si O O O O Si O O O O O Si O O O O Hf O O O O Hf O O Hf O Hf Hf O O O O O Hf O Hf O Hf O Hf Hf Hf O Hf O Hf O Hf O Hf O O Hf O O Hf O Hf O O O O O O Hf Hf Hf Hf O O O O Hf O O O O O O O O O Hf O O O La La Sc O O Sc O O O La O O O O Sc O La O Sc", "tags": "11010110011110111000000011111010111100011100100100101001100110111001000112222112122212121111211211121212221122211211221112111221122222221111221211111111111111111111", "positions_angstrom": [[0.22, 4.782, 13.103], [8.654, 0.453, 15.469], [9.562, 9.841, 6.52], [10.558, 9.719, 11.717], [8.583, 8.67, 5.912], [0.371, 3.494, 12.111], [1.902, 1.407, 11.945], [3.155, 3.699, 8.075], [9.185, 4.072, 5.815], [3.54, 5.467, 11.419], [3.591, 8.98, 10.379], [8.491, 1.86, 13.105], [7.946, 8.27, 9.665], [2.905, 9.26, 7.807], [1.2, 8.043, 9.779], [5.755, 3.472, 9.862], [2.378, 9.135, 9.325], [1.441, 1.63, 7.51], [7.373, 2.01, 5.994], [2.531, 6.176, 7.525], [7.741, 3.559, 6.446], [5.068, 5.57, 7.804], [2.299, 7.861, 5.584], [6.284, 1.317, 8.266], [1.221, 0.041, 12.527], [1.374, 2.881, 9.804], [9.252, 9.224, 9.517], [5.121, 5.29, 11.702], [6.364, 0.486, 12.2], [8.574, 0.166, 7.536], [6.485, 9.375, 12.231], [7.752, 3.458, 8.102], [3.539, 8.497, 11.942], [6.903, 2.541, 9.166], [6.168, 4.163, 11.286], [7.319, 1.79, 12.057], [7.122, 0.737, 7.009], [2.515, 6.272, 5.907], [0.587, 4.054, 7.53], [2.469, 9.459, 12.756], [6.238, 3.013, 12.446], [3.358, 5.745, 9.849], [2.121, 0.061, 5.606], [1.067, 1.28, 5.942], [8.332, 6.067, 11.728], [4.037, 5.784, 5.43], [10.129, 0.573, 5.607], [1.333, 10.388, 9.608], [3.575, 5.255, 8.359], [0.416, 9.106, 7.031], [7.685, 4.687, 11.168], [7.108, 8.424, 6.61], [7.362, 6.63, 12.857], [5.492, 5.781, 6.244], [1.964, 9.177, 6.481], [6.919, 8.932, 10.729], [5.014, 8.733, 12.563], [1.657, 3.068, 8.247], [7.347, 8.009, 8.17], [1.676, 2.929, 11.379], [8.478, 6.933, 10.361], [6.373, 9.893, 6.451], [3.169, 6.918, 12.099], [2.914, 3.967, 11.67], [0.204, 9.311, 10.15], [0.985, 2.749, 5.232], [1.237, 5.369, 5.359], [7.714, 1.944, 10.457], [6.233, 7.219, 5.978], [6.572, 4.59, 5.918], [0.334, 4.105, 5.93], [5.186, 5.662, 14.593], [7.813, 1.51, 19.82], [2.726, 8.074, 21.638], [0.963, 3.141, 23.453], [4.475, 6.96, 21.924], [6.221, 5.554, 21.439], [1.065, 1.463, 19.765], [8.118, 9.51, 19.213], [7.979, 0.334, 23.39], [6.192, 0.192, 19.307], [4.471, 3.145, 23.451], [0.97, 0.332, 23.396], [4.469, 1.709, 21.926], [0.863, 9.363, 19.026], [0.975, 6.958, 21.931], [9.609, 5.62, 19.366], [7.967, 3.143, 23.449], [2.364, 3.918, 18.321], [1.012, 6.423, 19.692], [9.599, 7.029, 17.888], [9.901, 4.183, 14.366], [9.717, 4.293, 23.026], [6.232, 3.963, 17.761], [6.228, 5.353, 19.301], [2.713, 0.297, 21.441], [7.786, 8.008, 17.95], [0.781, 6.196, 16.181], [7.966, 2.738, 18.132], [2.717, 4.292, 23.026], [2.635, -0.032, 19.247], [6.219, 2.825, 21.631], [1.063, 7.82, 17.42], [4.468, 5.584, 23.392], [0.965, 1.707, 21.924], [4.481, 8.392, 23.453], [6.601, 7.091, 14.692], [5.072, 8.188, 15.745], [6.22, 4.294, 23.02], [7.975, 8.393, 23.451], [6.226, 8.077, 21.629], [4.529, 8.105, 17.804], [2.762, 1.366, 17.759], [9.718, 5.553, 21.445], [2.875, 5.543, 19.348], [2.955, 6.67, 17.619], [9.728, 9.545, 23.022], [9.728, 8.075, 21.638], [8.019, 4.278, 19.491], [4.5, 1.486, 19.758], [7.911, 6.773, 19.783], [0.98, 8.39, 23.458], [1.632, 5.335, 13.566], [4.391, 2.853, 18.086], [0.918, 2.535, 17.897], [7.97, 1.709, 21.92], [6.228, 9.542, 23.021], [6.198, 6.751, 17.826], [4.403, 9.458, 19.415], [6.222, 0.3, 21.439], [7.966, 5.586, 23.398], [7.975, 6.96, 21.925], [4.472, 0.334, 23.394], [2.716, 2.821, 21.641], [9.724, 0.3, 21.434], [2.711, 5.549, 21.443], [9.643, 1.513, 17.979], [0.467, 9.003, 16.004], [4.506, 4.262, 19.547], [2.816, 9.214, 17.398], [0.969, 5.582, 23.403], [2.726, 9.543, 23.026], [8.005, 8.313, 15.944], [9.717, 2.827, 21.633], [4.495, 0.981, 15.077], [6.21, 3.745, 15.183], [2.462, 0.342, 15.56], [9.408, 9.371, 14.813], [7.347, 9.056, 13.579], [0.499, 0.341, 13.937], [9.641, 2.067, 14.794], [4.109, 3.57, 16.229], [8.37, 3.124, 16.148], [10.083, 4.188, 17.993], [2.924, 5.407, 15.406], [6.218, 1.5, 17.695], [6.184, 9.371, 17.729], [9.83, 5.897, 12.317], [4.495, 6.788, 19.75], [9.777, 0.13, 19.406], [0.914, 2.249, 15.948], [6.305, 10.384, 15.561], [7.709, 5.7, 15.568], [9.54, 5.11, 16.094]]}, "run_times": ["melt and quench of 2 cells with the learned potential PET-MAD, 64 runs (164 atoms): 2,180 to 5,998 s each on 4 vCPUs (AMD EPYC, Intel Xeon).", "r²SCAN relaxation, 128 runs (164 atoms): 141 to 934 s each on 16 vCPUs (AMD EPYC, Intel Xeon).", "HSE06 single point, 4 runs (164 atoms): 595 to 769 s each on 16 vCPUs (AMD EPYC, Intel Xeon)."]}